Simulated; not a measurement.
{"formula": "Y2Pt4Zn3Al", "space_group": "P-4m2", "property": "orbital make-up of the electronic states", "method": {"name": "r²SCAN, with Löwdin's projections of the states", "program": "our DFT code", "known_error": "In our tests on 61 crystals, our DFT code and VASP agreed within 0.05 eV on a centre and 1 point on a share nine times in ten, but another choice of orbitals often changes a share by 10 to 60% of itself, and typically moves a centre by 0.1 eV, or by 0.3 for an early metal's d and 0.7 for a metal's p."}, "notes": ["Our DFT code projects the states on free atoms' orbitals, made orthogonal by Löwdin's method, and our own script averages over energy, so counts and shares are approximate.", "A shell's centre is the mean energy of the middle 80% of its filled states, over all its element's atoms, and its marks are the means around their 10% and 90% points. Its count includes its share of the bonds, so a formally empty shell has one too.", "In our tests against measurement (in arXiv:1505.05245 and arXiv:2007.11150), r²SCAN put the d states of Zn and Cd 1.6 to 3.2 eV too high.", "Energies are from the Fermi level, and states are counted down to −12 eV, or −17 for Y 4d, Zn 3d and Al 3p. A shell may have gaps between its marks, so its centre is a mean and needn't be a level. Weight in a distant band can pull a mark far out, and the centre too.", "Densities of states are of both spins, and are converged to about 5%, except beside narrow peaks and in dips. Those at the Fermi level are averaged over about 0.1 eV, so beside a steep edge they take in its tail.", "The rest of the states lies in shells that aren't named, such as most elements' outer s, or in no orbital, as between the atoms. Most metals' empty p shells aren't projected on, so their neighbours' counts and shares take in part of that weight.", "The d shell of Y is wide enough to take in part of the neighbours' states, so its weight in the filled states and at the Fermi level can be too high.", "These states are calculated without spin–orbit coupling, which would split Pt 5d."], "structure": {"cell": {"a": 4.082, "c": 10.834}, "sites": [["Y", "2g", 0, 0.5, 0.2389], ["Pt", "1a", 0, 0, 0], ["Pt", "1b", 0.5, 0.5, 0], ["Pt", "2g", 0, 0.5, 0.6383], ["Zn", "1c", 0.5, 0.5, 0.5], ["Zn", "2g", 0, 0.5, 0.8651], ["Al", "1d", 0, 0, 0.5]], "relaxed_in": "r²SCAN", "starting_structure": "a calculated one from the Alexandria database"}, "values": {"filled_shells": {"Y 4d": {"electrons_per_atom": 2.0, "centre_eV": -2.9, "lower_mark_eV": -6.5, "upper_mark_eV": -0.3}, "Pt 5d": {"electrons_per_atom": 9.2, "centre_eV": -3.58, "lower_mark_eV": -5.7, "upper_mark_eV": -2.0}, "Zn 3d": {"electrons_per_atom": 9.9, "centre_eV": -7.44, "lower_mark_eV": -7.6, "upper_mark_eV": -6.5}, "Al 3p": {"electrons_per_atom": 2.4, "centre_eV": -3.75, "lower_mark_eV": -7.2, "upper_mark_eV": -0.5}}, "states_at_the_fermi_level_per_eV_per_atom": 0.46, "mean_states_per_eV_per_atom_in_ranges_from_the_fermi_level": {"−1.5 to 0 eV": 0.37, "−0.3 to 0 eV": 0.43, "0 to 0.3 eV": 0.47, "0 to 1.5 eV": 0.53}, "shares_at_the_fermi_level_percent": {"Y 4d": 33, "Pt 5d": 18, "Al 3p": 12, "Zn 3d": 1, "the rest": 36}, "states_at_the_fermi_level_per_eV_per_atom_of_its_element": {"Y 4d": 0.76, "Pt 5d": 0.21, "Zn 3d": 0.015, "Al 3p": 0.55}}, "ground_state": {"method": "r²SCAN", "program": "our DFT code", "energy_above_hull_meV_per_atom": 72, "magnetic_order": "none"}, "notes_on_the_results": {"notes": ["Within 1.5 eV of the Fermi level the density of states, per eV and atom and averaged over about 0.1 eV, is highest (0.65) at +1.05 eV. Within 1.5 eV of the Fermi level it is lowest (0.26) at −1.00 eV."]}, "run_times": {"this_property": ["Our DFT code, r²SCAN single point with density of states (10 atoms, 324 k-points, 1,536-point k-mesh for the density of states): 37 s on 16 vCPUs (Intel Xeon)."]}}